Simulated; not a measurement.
{"formula": "Mg3HgO4", "space_group": "Cmmm", "property": "large polarons", "method": {"name": "r²SCAN, by Fröhlich's model and Feynman's solution of it, from the band masses, the Born charges and the vibrations at Γ", "program": "dft", "known_error": "In our tests on six simple semiconductors and halides, the electrons' coupling lay within 20% of the value that follows from measurements in five (listed by Devreese, arXiv:cond-mat/0004497) and was half of it in CuCl (whose measured phonon we took from memory), and holes, edges of d or f bands and compounds of Pb, Bi or Po weren't tested."}, "notes": ["Spin–orbit coupling is left out. Where an edge is made of the levels of Hg, other than s levels, it can change that carrier's mass severalfold, and the other values change with the mass.", "Masses are in electron masses, at the polar phonons' energy from each band edge, and α is the Fröhlich coupling. The model leaves out short-range forces, which can trap a carrier whatever its α.", "Here k is in the reciprocal vectors of the cell that is given.", "The remaining notes are on the crystal's structure and ground state.", "The gap in r²SCAN is typically 20 to 30% too narrow, by our tests."], "caution": "Some of these results are doubtful; see the notes after them.", "values": {"electron_frohlich_coupling": 1.44, "electron_polaron_binding_meV": 95, "electron_polaron_mass_m_e": 0.35, "hole_frohlich_coupling": 3.74, "hole_polaron_binding_meV": 256, "hole_polaron_mass_m_e": null, "mean_longitudinal_polar_phonon_meV": 65}, "structure": {"cell": {"a": 6.297, "b": 8.805, "c": 3.1}, "sites": [["Mg", "2a", 0, 0, 0], ["Mg", "4f", 0.25, 0.25, 0.5], ["Hg", "2b", 0.5, 0, 0], ["O", "4h", 0.2184, 0, 0.5], ["O", "4i", 0, 0.2371, 0]], "relaxed_in": "r²SCAN", "starting_structure": "a guess, made by putting other elements into a known structure and scaling its cell"}, "ground_state": {"method": "r²SCAN", "program": "dft", "energy_above_hull_meV_per_atom": 171, "magnetic_order": "none"}, "notes_on_the_results": {"notes": ["ε∞ is 4.16 and ε₀ is 19.8, and 1/ε∞ − 1/ε₀, as a mean over directions, is 0.190. The longitudinal polar modes that screen most lie between 43 and 79 meV.", "Electrons, at Γ: the conductivity mass is 0.27, and α uses ⟨√m⟩² = 0.27. Summed over the polar modes, α is 1.44, and with a mean phonon of 65 meV the length √(ħ/2mω) is 14.9 Å. The polaron is bound by 95.3 meV, and its mass is 0.35.", "Holes, at the zone-boundary point k = (0, 0, 0.5): the conductivity mass is 1.2, and α uses ⟨√m⟩² = 1.8. Summed over the polar modes, α is 3.74, and with a mean phonon of 65 meV the length √(ħ/2mω) is 5.8 Å. The polaron is bound by 256 meV, and its mass is 7.0. With the band's anisotropy, the coupling is taken to add to the polaron's mass as α = 5.76 would in a round band. By direction and band, the masses run from about 0.48 to 23 or more, so one mass stands for them only roughly. The polaron's mass counts as no value, since at so strong a coupling it rises steeply with any error in α, and the carrier may trap itself. At 0.71 Å⁻¹ from this edge the band is still within 0.01 eV of it, where even the heaviest fitted mass would put it 0.08 eV away. So these carriers are heavier along that way than the model takes them to be, and their values are rough.", "With so narrow a calculated gap, ε∞ and a light band's mass can be far off, and the polarons' values with them."]}, "run_times": {"this_property": ["r²SCAN DFPT Γ-point phonons, permittivity and Born charges with their ground state (8 atoms, 180 k-points, further k-points of its own for the field's response): 21 s on 16 vCPUs (AMD EPYC).", "r²SCAN single point with band energies, 2 runs (8 atoms, 120 k-points, bands at 56 k-points): 7 to 13 s each on 4 vCPUs (AMD EPYC).", "Together these used 6.9 vCPU-minutes."]}}